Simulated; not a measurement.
{"formula": "Sr2NiZn6Ga", "space_group": "R-3m", "property": "orbital make-up of the electronic states", "method": {"name": "r²SCAN, with Löwdin's projections of the states", "program": "our DFT code", "known_error": "In our tests on 61 crystals, our DFT code and VASP agreed within 0.05 eV on a centre and 1 point on a share nine times in ten, but another choice of orbitals often changes a share by 10 to 60% of itself, and typically moves a centre by 0.1 eV, or by 0.3 for an early metal's d and 0.7 for a metal's p."}, "notes": ["Our DFT code projects the states on free atoms' orbitals, made orthogonal by Löwdin's method, and our own script averages over energy, so counts and shares are approximate.", "A shell's centre is the mean energy of the middle 80% of its filled states, over all its element's atoms, and its marks are the means around their 10% and 90% points. Its count includes its share of the bonds, so a formally empty shell has one too.", "In our tests against measurement (in arXiv:1505.05245 and arXiv:2007.11150), r²SCAN put the d states of Zn and Cd 1.6 to 3.2 eV too high.", "Energies are from the Fermi level, and states are counted down to −12 eV, or −17 for Zn 3d, Ga 4s and Ga 4p. A shell may have gaps between its marks, so its centre is a mean and needn't be a level. Weight in a distant band can pull a mark far out, and the centre too.", "Densities of states are of both spins, and are converged to about 5%, except beside narrow peaks and in dips. Those at the Fermi level are averaged over about 0.1 eV, so beside a steep edge they take in its tail.", "The empty d shell of Sr is projected on for the shares, and not for the counts.", "The d shell of Sr is wide enough to take in part of the neighbours' states, so its weight at the Fermi level can be too high."], "caution": "Some of these results are doubtful; see the notes after them.", "values": {"filled_shells": {"Ni 3d": {"electrons_per_atom": 9.1, "centre_eV": -1.9, "lower_mark_eV": -2.9, "upper_mark_eV": -1.0}, "Zn 3d": {"electrons_per_atom": 10.0, "centre_eV": -7.51, "lower_mark_eV": -8.0, "upper_mark_eV": -7.1}, "Ga 4s": {"electrons_per_atom": 1.6, "centre_eV": -6.64, "lower_mark_eV": -9.2, "upper_mark_eV": -2.1}, "Ga 4p": {"electrons_per_atom": 3.7, "centre_eV": -2.76, "lower_mark_eV": -6.8, "upper_mark_eV": -0.6}}, "states_at_the_fermi_level_per_eV_per_atom": 0.44, "mean_states_per_eV_per_atom_in_ranges_from_the_fermi_level": {"−1.5 to 0 eV": 0.47, "−0.3 to 0 eV": 0.54, "0 to 0.3 eV": 0.48, "0 to 1.5 eV": 0.33}, "shares_at_the_fermi_level_percent": {"Sr 4d": 32, "Ni 3d": 14, "Ga 4p": 9, "Zn 3d": 1, "Ga 4s": 1, "the rest": 43}, "states_at_the_fermi_level_per_eV_per_atom_of_its_element": {"Sr 4d": 0.71, "Ni 3d": 0.6, "Zn 3d": 0.009, "Ga 4s": 0.023, "Ga 4p": 0.41}}, "structure": {"cell": {"a": 6.433, "c": 16.876}, "sites": [["Sr", "6c", 0, 0, 0.2032], ["Ni", "3a", 0, 0, 0], ["Zn", "18h", 0.1364, 0.8636, 0.6215], ["Ga", "3b", 0, 0, 0.5]], "relaxed_in": "r²SCAN", "starting_structure": "a calculated one from the Alexandria database"}, "ground_state": {"method": "r²SCAN", "program": "our DFT code", "energy_above_hull_meV_per_atom": 67, "magnetic_order": "none"}, "notes_on_the_results": {"notes": ["Within 1.5 eV of the Fermi level the density of states, per eV and atom and averaged over about 0.1 eV, is highest (0.67) at −1.25 eV. Within 1.5 eV of the Fermi level it is lowest (0.23) at +1.05 eV.", "The rest of the states lies in shells that aren't named, such as most elements' outer s, or in no orbital, as between the atoms. At the Fermi level it is so large that the named shells are a poor description. Most metals' empty p shells aren't projected on, so their neighbours' counts and shares take in part of that weight."]}, "run_times": {"this_property": ["Our DFT code, r²SCAN single point with density of states, 2 runs (10 atoms, 7×7×7 k-mesh, 13×13×13 k-mesh for the density of states): 23 to 26 s each on 16 vCPUs (AMD EPYC).", "Of these, the runs added for the analysis of the shells (methods run: r²SCAN) used 6.1 vCPU-minutes.", "Of these, the runs added for the analysis of the Fermi level (methods run: r²SCAN) used 6.9 vCPU-minutes.", "A calculation may also rest on runs that weren't added for it."]}}